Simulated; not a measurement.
{"formula": "Rb2LiCrBr6", "space_group": "P-3m1", "property": "magnetic ground state among collinear orders", "method": {"name": "r²SCAN+U+rVV10 (U = 1 eV on Cr)", "program": "dft", "known_error": "On oxides and halides with a U in our tests, it told rightly whether a magnet has a net moment or is an antiferromagnet in 158 of 184, missed measured ordered moments by 0.3 μB on average, and gave an order to 10 of 11 that really have none. Its competing phases and elements may have used any of our builds. Put on one zero, their energies agreed within 0.13 meV per atom in nine of ten, but about one magnetic run in fifty ended in another state."}, "notes": ["The moments are spins alone, and a site's is that within a sphere whose radius is about 0.4 of its atom's shortest bond.", "In our tests on five chlorides and bromides, the gap in r²SCAN with a U was up to 1.5 eV too narrow."], "caution": "Some of these results are doubtful; see the notes after them.", "values": {"magnetic_order": "antiferromagnetic", "kind_of_order_is_decided_in_this_method": true, "net_moment_μB_per_formula_unit": 0.0, "site_moments_μB": {"Cr": [2.9, -2.9]}, "list_of_orders": [{"order": "the ground state's order (spins opposed in all of the Cr–Cr pairs at 6.29 Å and 2/3 at 7.29 Å)", "energy_meV_per_magnetic_atom": -2.4}, {"order": "spins opposed in none of the Cr–Cr pairs at 6.29 Å and 2/3 at 7.29 Å", "energy_meV_per_magnetic_atom": -2.1}, {"order": "spins opposed in all of the Cr–Cr pairs at 6.29 Å and none at 7.29 Å", "energy_meV_per_magnetic_atom": -0.2}, {"order": "parallel spins", "energy_meV_per_magnetic_atom": 0}]}, "structure": {"cell": {"a": 7.294, "c": 6.29}, "sites": [["Rb", "2d", "1/3", "2/3", 0.2646], ["Li", "1a", 0, 0, 0], ["Cr", "1b", 0, 0, 0.5], ["Br", "6i", 0.1626, 0.8374, 0.733]], "relaxed_in": "r²SCAN+U+rVV10 (U = 1 eV on Cr)", "starting_structure": "a calculated one, made by putting other elements into a structure from the Materials Project or the Crystallography Open Database and relaxing it with the learned potential PET-OMat"}, "ground_state": {"method": "r²SCAN+U+rVV10", "program": "dft", "energy_above_hull_meV_per_atom": 0}, "notes_on_the_results": {"notes": ["By their coarse meshes of k-points, the list's energies can be several meV off.", "Spins are opposed in all of the Cr–Cr pairs at 6.29 Å and in 2/3 at 7.29 Å. The spins form alternating (011) layers, 4.5 Å apart. With its spins parallel, the net moment is 3.00 μB per formula unit, which counts the spin outside the spheres too.", "This is the lowest state found from five collinear starts. The list's distances and energies, per Cr, are from rougher runs with fewer k-points, on the structure relaxed from parallel spins. With the full k-points, and relaxed only where that promised a gain, this state lies 2.3 meV per Cr below parallel spins. Relaxing this order promised next to no gain, so its structure is the one to which the parallel start relaxed. The list leaves out the state without moments, which lies at +3383."]}}